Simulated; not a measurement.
{"material": "amorphous Zr₈₄Al₁₆ oxide", "family": "amorphous high-κ oxides", "design": {"base": "Zr", "second": "Al", "second_percent": 16, "third": null, "third_percent": 0, "fourth": null, "fourth_percent": 0, "nitrogen": 0}, "nominal_atomic_percent": {"Al": 5.48, "O": 65.75, "Zr": 28.77}, "method": "One cell of this glass, which learned potentials quenched from the melt and DFT then relaxed. One cell's values scatter about the glass's. Springs kept the hot anions from pairing. So fast a quench leaves more disorder than a real glass has, and the composition may really crystallise or unmix. VASP then calculated the cells in r²SCAN+rVV10 at one k-point, without spin. A cell counts as relaxed if no force is over 0.15 eV/Å. A learned potential proposes how the ions follow a strain or a field, and directions in which it slides are pinned. That can leave one cell's modulus a fifth too high. The moduli are Voigt's averages, an upper bound. Neighbours are counted within 1.32 times the cation's usual distance to its three nearest anions, and their means are over the cations. The mean bond length averages each kind of bond's median. The formation energy is from the elements' crystals and molecules, whose runs had their own cutoff and k-meshes, with no correction. The electrons' responses are plain r²SCAN's. The spectrum is of independent electrons on a finer mesh, with the empty bands raised by HSE06's shift. Tauc's line is fitted where α is 30,000 to 200,000 per cm, and no gap is given where it ends well below the cells' lowest transitions. The index is at 633 nm, from ε∞ in a finite field, with that spectrum's dispersion.", "check_against_measurements": {"summary": "Against measurements on dense films and bulk glasses of oxides and oxynitrides, this method's mean error, and its root-mean-square error in a change, were: density 1% low and 5% (45 cases); Young's modulus 18% low and 21% (29 cases); index 1% high and 3% (34 cases); dielectric constant κ 3% low and 37% (76 cases); Tauc gap 13% low and 23% (31 cases, and 1 with no value). Over amorphous materials of all sorts, they were 1% high and 2% for 50 bond lengths, and 1% high and 13% for 53 coordination numbers. No formation energy or thermal conductivity was compared.", "properties": {"density": {"bar": "met", "least_change_taken_as_resolved": "12%"}, "Young's modulus": {"bar": "missed, with an error in a change of 21% (23% among films), against a bar of 11% and 64% for predicting no change", "least_change_taken_as_resolved": "26%"}, "refractive index": {"bar": "missed, with an error in a change of 4.1% among films, against a bar of 3.5% and 19% for predicting no change", "least_change_taken_as_resolved": "7%"}, "dielectric constant κ": {"bar": "missed, with an error in a change of 37% (45% among films), against a bar of 15% and 90% for predicting no change", "least_change_taken_as_resolved": "57%"}, "Tauc gap": {"bar": "missed, with an error in a change of 23%, against a bar of 9% and 39% for predicting no change", "least_change_taken_as_resolved": "26%"}, "mean bond length": {"bar": "missed, with an error in a change of 2.7% among films, against a bar of 2% and 22% for predicting no change", "least_change_taken_as_resolved": "4%"}, "mean coordination number": {"bar": "missed, with an error in a change of 13% (15% among films), against a bar of 10% and 69% for predicting no change", "least_change_taken_as_resolved": "17%"}}}, "known_limit": "In the comparison with measurements, five of nine films with much La or Zr had a calculated κ of 1.6 to 1.8 times the measured one, though two of LaLuO₃ had a third too little. So a rise in κ that comes from adding either may not be real.", "atoms_in_the_cell": {"Al": 6, "O": 67, "Zr": 29}, "density_g_per_cm3": 5.001, "youngs_modulus_gpa": 134.863, "mean_coordination": 6.057, "mean_bond_length_angstrom": 2.08, "formation_energy_ev_per_atom": -3.566, "static_dielectric_constant": 18.912, "refractive_index": 2.093, "tauc_gap_ev": 5.351, "bulk_modulus_gpa": 112.659, "shear_modulus_gpa": 51.851, "electronic_dielectric_constant": 4.241, "hse06_gap_between_levels_at_gamma_ev": 5.425, "failures": [], "structure_from_the_learned_potential": {"cubic_cell_side_angstrom": 10.914, "positions_angstrom": {"Al": [[6.383, 9.046, 0.865], [3.669, 9.277, 2.608], [8.246, 7.065, 7.748], [9.709, 7.84, 5.081], [7.712, 4.989, 5.171], [9.532, 8.439, 10.684]], "O": [[3.006, 5.035, 7.41], [0.177, 3.903, 6.307], [4.655, 4.223, 5.647], [2.66, 7.26, 10.853], [9.484, 6.705, 0.38], [5.708, 9.42, 2.5], [10.623, 5.074, 3.041], [1.082, 0.311, 0.361], [6.557, 6.271, 5.474], [5.293, 5.505, 2.884], [1.862, 3.72, 4.18], [10.367, 9.552, 4.998], [0.094, 8.721, 0.969], [8.811, 3.8, 9.766], [2.758, 5.051, 1.978], [8.049, 4.579, 1.563], [10.836, 4.265, 0.384], [1.986, 10.649, 9.019], [1.934, 6.27, 4.353], [9.488, 7.484, 8.985], [4.472, 3.035, 3.419], [4.539, 10.012, 7.802], [6.497, 1.335, 3.644], [7.198, 3.829, 3.895], [8.222, 1.364, 8.063], [9.208, 10.62, 2.596], [10.029, 7.791, 3.325], [9.234, 1.132, 10.595], [4.114, 6.764, 5.273], [8.046, 9.253, 0.235], [2.062, 2.222, 2.068], [3.366, 4.871, 10.171], [6.43, 0.889, 6.167], [5.487, 4.487, 0.466], [4.095, 7.291, 8.209], [9.139, 1.091, 5.229], [6.435, 2.218, 9.604], [0.974, 0.511, 3.816], [3.429, 2.256, 8.284], [7.412, 3.608, 6.252], [4.302, 1.997, 0.26], [3.673, 0.255, 2.893], [7.364, 7.229, 2.723], [5.536, 7.68, 0.011], [10.521, 9.557, 9.63], [0.754, 5.176, 8.715], [6.549, 7.234, 7.995], [1.37, 7.974, 8.771], [0.36, 7.29, 6.006], [10.066, 2.51, 2.42], [1.738, 9.722, 6.409], [5.789, 10.246, 10.521], [7.294, 9.859, 8.396], [4.196, 9.11, 4.516], [8.641, 5.354, 7.88], [0.627, 2.41, 8.881], [1.943, 8.937, 3.357], [9.155, 5.987, 4.937], [4.051, 7.509, 2.502], [10.255, 10.746, 7.468], [5.765, 4.382, 8.289], [6.983, 9.472, 5.136], [8.921, 8.288, 6.641], [3.173, 9.667, 0.889], [1.736, 1.651, 6.215], [4.128, 1.108, 5.385], [7.465, 2.059, 1.466]], "Zr": [[2.49, 6.274, 9.002], [6.145, 3.558, 2.106], [9.113, 3.017, 0.712], [3.096, 0.338, 7.463], [3.592, 5.029, 3.991], [1.071, 3.962, 2.016], [4.236, 6.164, 0.901], [2.655, 1.757, 4.064], [0.292, 5.308, 4.98], [5.545, 10.655, 4.465], [7.414, 0.428, 9.847], [5.535, 8.711, 8.969], [9.012, 6.229, 2.266], [2.989, 0.811, 1.003], [5.732, 7.474, 3.823], [1.655, 3.441, 7.557], [10.897, 9.584, 2.842], [9.941, 5.453, 9.607], [5.84, 2.66, 5.188], [0.028, 0.695, 9.57], [8.577, 1.378, 3.242], [1.635, 9.081, 10.58], [0.128, 0.46, 5.629], [4.613, 3.312, 9.711], [7.593, 3.345, 8.235], [7.996, 10.665, 6.622], [2.418, 8.114, 5.103], [5.062, 5.88, 6.986], [10.884, 8.786, 7.608]]}}, "structure_relaxed_by_dft": {"cubic_cell_side_angstrom": 10.881, "positions_angstrom": {"Al": [[6.348, 9.05, 0.872], [3.64, 9.232, 2.606], [8.207, 7.034, 7.699], [9.667, 7.816, 5.05], [7.692, 4.933, 5.126], [9.49, 8.432, 10.646]], "O": [[3.001, 5.017, 7.389], [0.163, 3.867, 6.284], [4.646, 4.207, 5.632], [2.661, 7.242, 10.83], [9.433, 6.708, 0.361], [5.679, 9.409, 2.5], [10.608, 5.079, 3.02], [1.132, 0.317, 0.363], [6.558, 6.222, 5.464], [5.297, 5.448, 2.858], [1.843, 3.726, 4.159], [10.312, 9.535, 4.984], [0.082, 8.709, 0.961], [8.776, 3.796, 9.735], [2.761, 5.042, 1.968], [8.014, 4.56, 1.557], [10.801, 4.282, 0.374], [1.991, 10.593, 8.986], [1.934, 6.261, 4.338], [9.438, 7.473, 8.936], [4.422, 3.019, 3.422], [4.546, 9.98, 7.745], [6.431, 1.314, 3.586], [7.175, 3.751, 3.86], [8.197, 1.323, 8.04], [9.159, 10.614, 2.602], [9.992, 7.776, 3.301], [9.232, 1.134, 10.57], [4.117, 6.758, 5.279], [8.006, 9.269, 0.221], [2.064, 2.206, 2.043], [3.351, 4.841, 10.162], [6.431, 0.846, 6.108], [5.536, 4.548, 0.414], [4.07, 7.276, 8.191], [9.097, 1.087, 5.217], [6.422, 2.196, 9.568], [0.965, 0.517, 3.808], [3.417, 2.225, 8.324], [7.384, 3.569, 6.219], [4.433, 2.123, 0.466], [3.653, 0.248, 2.89], [7.351, 7.213, 2.734], [5.527, 7.675, 0.024], [10.483, 9.535, 9.599], [0.756, 5.158, 8.678], [6.516, 7.191, 7.975], [1.352, 7.938, 8.748], [0.338, 7.265, 5.984], [10.031, 2.52, 2.425], [1.726, 9.699, 6.389], [5.738, 10.246, 10.495], [7.262, 9.803, 8.371], [4.15, 9.091, 4.505], [8.619, 5.33, 7.837], [0.614, 2.421, 8.874], [1.923, 8.908, 3.336], [9.124, 5.958, 4.909], [4.064, 7.471, 2.542], [10.22, 10.714, 7.442], [5.754, 4.355, 8.269], [6.899, 9.334, 5.103], [8.87, 8.272, 6.604], [3.194, 9.639, 0.885], [1.746, 1.657, 6.195], [4.116, 1.103, 5.38], [7.442, 2.04, 1.431]], "Zr": [[2.482, 6.252, 8.992], [6.06, 3.511, 2.044], [9.083, 3.012, 0.704], [3.094, 0.334, 7.427], [3.598, 5.035, 3.967], [1.078, 3.957, 1.992], [4.25, 6.156, 0.91], [2.641, 1.773, 4.051], [0.291, 5.287, 4.965], [5.512, 10.609, 4.444], [7.405, 0.409, 9.837], [5.504, 8.678, 8.943], [8.984, 6.202, 2.243], [3.063, 0.824, 1.002], [5.762, 7.49, 3.877], [1.649, 3.434, 7.544], [10.851, 9.578, 2.831], [9.905, 5.448, 9.566], [5.811, 2.632, 5.157], [0.045, 0.691, 9.551], [8.523, 1.412, 3.246], [1.639, 9.055, 10.553], [0.12, 0.482, 5.619], [4.629, 3.307, 9.714], [7.58, 3.314, 8.2], [7.979, 10.586, 6.606], [2.406, 8.092, 5.093], [5.046, 5.853, 6.971], [10.846, 8.754, 7.577]]}}, "run_times": ["melt and quench on the learned potential PET-MAD-S 1.6 (with VASP's single points, to correct its pressure), 6 runs (97 to 102 atoms): 6,710 to 9,706 s each on 4 vCPUs (AMD EPYC).", "r²SCAN+rVV10 relaxation in VASP, 6 runs (97 to 102 atoms): 257 to 945 s each on 16 vCPUs (AMD EPYC, Intel Xeon).", "r²SCAN response to a field in VASP, 4 runs (97 to 102 atoms): 1,031 to 1,952 s each on 16 vCPUs (AMD EPYC, Intel Xeon).", "r²SCAN+rVV10 force constants in VASP, 4 runs (97 to 102 atoms): 408 to 670 s each on 16 vCPUs (Intel Xeon).", "r²SCAN+rVV10 elastic constants in VASP, 6 runs (97 to 102 atoms): 753 to 1,122 s each on 16 vCPUs (AMD EPYC, Intel Xeon).", "HSE06 levels in VASP, 4 runs (97 to 102 atoms): 282 to 342 s each on 16 vCPUs (AMD EPYC, Intel Xeon).", "r²SCAN optical spectrum in VASP, 4 runs (97 to 102 atoms): 915 to 1,313 s each on 16 vCPUs (AMD EPYC)."]}